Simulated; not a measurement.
{"formula": "CaSc5Ga6", "space_group": "C2/m", "property": "Bader charges", "method": {"name": "r²SCAN, with Bader's analysis of the density", "program": "our DFT code", "known_error": "In our tests on over 100 crystals, our DFT code's and VASP's mean charges of an element differed by 0.01 e in the median, and by about 0.3 e at most, in perchlorates, where our DFT code's match a calculation with all the electrons."}, "notes": ["Sites are numbered by element in the order of the structure's list, and are given only where an element's atoms differ by 0.05 e or more.", "A Bader charge is not an oxidation state: in a salt it's usually smaller, and in an alloy it also counts how the atoms share the space.", "Our own script averages the atoms' charges, and gives any maximum of the density on a bond between two like atoms of a non-metal or metalloid to those atoms.", "Electrons between the atoms, as in an electride, count as an atom's unless the density has a maximum there."], "values": {"mean_charges_e": {"Ca": 1.24, "Sc": 1.38, "Ga": -1.36}, "charges_of_unlike_sites_e": {"Ga1": -1.47, "Ga2": -1.31}, "mean_basin_volumes_Å3": {"Ca": 13.4, "Sc": 12.5, "Ga": 26.0}}, "structure": {"cell": {"a": 15.146, "b": 6.572, "c": 4.886, "beta": 107.21}, "sites": [["Ca", "2a", 0, 0, 0], ["Sc", "2b", 0, 0.5, 0], ["Sc", "4i", 0.1572, 0, 0.6237], ["Sc", "4i", 0.3308, 0, 0.3747], ["Ga", "4h", 0, 0.274, 0.5], ["Ga", "8j", 0.1754, 0.2617, 0.1268]], "relaxed_in": "r²SCAN", "starting_structure": "a calculated one from the Alexandria database"}, "ground_state": {"method": "r²SCAN", "program": "our DFT code", "energy_above_hull_meV_per_atom": 69, "magnetic_order": "none"}, "run_times": {"this_property": ["Our DFT code, r²SCAN single point with Bader charges (12 atoms, 384 k-points): 21 s on 16 vCPUs (AMD EPYC)."]}}